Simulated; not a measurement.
{"formula": "CsMnCr2O8", "space_group": "P-1", "property": "magnetic ordering temperature, exchange couplings and magnons", "method": {"name": "r²SCAN+U (U = 1.7 eV on Mn and 1 eV on Cr) fit to collinear orders' energies, with a classical Monte Carlo", "program": "The DFT code and UppASD 6.0.2", "known_error": "On oxides and fluorides with a U it was mostly too low, and came within a quarter of the measured ordering temperature for 7 of 9 in our first test but only 1 of 11 in a second, where it gave 0.1 to 2 times the measured one, and it was far too high for a ferromagnetic iodide."}, "notes": ["The couplings are from the energies of collinear orders, with the relaxed crystal held. 14 runs were made, in cells of up to 48 atoms. The k-meshes have 12 to 36 points.", "The Curie–Weiss temperature is much rougher than an ordering temperature, and can have the wrong sign where couplings compete.", "A coupling's neighbours are the number of such pairs that an atom of its first site has, on average.", "With the same couplings, quantum spins S would have mean-field and Curie–Weiss temperatures (S + 1)/S times as large as these classical ones.", "With a U the couplings and magnons may still be too strong. Classical spins order too low, which can hide that in the temperature.", "The remaining notes are on the crystal's structure and ground state.", "In our tests on oxides, the gap in r²SCAN with a U missed measured ones by 0.5 eV on average, and was about as often too wide as too narrow.", "r²SCAN+U can choose the wrong magnetic order, or give one to a crystal that really has none.", "With a U, an order of the d orbitals can distort a crystal far more than it really does."], "caution": "Some of these results are doubtful; see the notes after them.", "structure": {"cell": {"a": 5.184, "b": 5.267, "c": 8.281, "alpha": 92.24, "beta": 90.36, "gamma": 118.59}, "sites": [["Cs", "1a", 0, 0, 0], ["Mn", "1b", 0, 0, 0.5], ["Cr", "2i", 0.3406, 0.6779, 0.2967], ["O", "2i", 0.0761, 0.7551, 0.3556], ["O", "2i", 0.2712, 0.3614, 0.3546], ["O", "2i", 0.3285, 0.0674, 0.6353], ["O", "2i", 0.3392, 0.6703, 0.103]], "relaxed_in": "r²SCAN+U (U = 1.7 eV on Mn and 1 eV on Cr)", "starting_structure": "a calculated one from the Alexandria database"}, "values": {"neel_temperature_K": 24, "mean_field_temperature_K": 59, "curie_weiss_temperature_K": -40, "model_keeps_the_order": true, "magnon_bandwidth_meV": 8.9, "fastest_magnon_speed_km_per_s": 4.9, "mean_spins_with_what_they_induce_μB": {"Mn": 4.0}, "chief_couplings": [{"pair": "Mn–Mn", "distance_Å": 5.18, "neighbours": 2, "spins": "opposed", "J_meV": -1.13}, {"pair": "Mn–Mn", "distance_Å": 5.27, "neighbours": 2, "spins": "opposed", "J_meV": -5.28}, {"pair": "Mn–Mn", "distance_Å": 5.34, "neighbours": 2, "spins": "parallel", "J_meV": 1.26}, {"pair": "Mn–Mn", "distance_Å": 8.99, "neighbours": 2, "spins": "parallel", "J_meV": -0.02}]}, "ground_state": {"method": "r²SCAN+U", "program": "dft", "energy_above_hull_meV_per_atom": 14, "magnetic_order": "antiferromagnetic"}, "notes_on_the_results": {"notes": ["They are fitted to E = −Σ J e·e over pairs of unit vectors, so a positive J favours parallel spins. There are 5 couplings, out to 9.0 Å, which take in those of longer bonds. Of the couplings, 1 is too small to tell from none, and taken as none. The fit misses the energies by 0.02 meV per spin, where those energies span 13 meV per spin.", "All of one atom's couplings add up to: Mn +15.3 meV. In such a sum each counts as positive where it favours this order. In the model, parallel spins lie 13 meV per spin above this order, with the structure held.", "In the model this order is stable against every small turn, so no spiral, canting or other order lies lower.", "In one direction its order has next to no stiffness, since its layers or chains are hardly coupled or since couplings cancel, and a lone layer or chain of such spins never quite orders. So the Monte Carlo's figure is only an estimate: the temperature at which the order spreads across the finite sample that was simulated, or across one of its layers. Whether and where the real crystal orders would depend on its anisotropy and on quantum fluctuations, which are left out.", "The magnons are from linear spin-wave theory without anisotropy. The long waves' speed in the slowest direction couldn't be settled.", "The remaining notes are on the crystal's structure and ground state.", "The crystal's relaxation began in space group P-3 with 12 atoms in the primitive cell, and didn't keep that symmetry."]}, "run_times": {"this_property": ["r²SCAN+U single point, 14 runs (spin-polarised): from 20 s (24 atoms, 36 k-points) to 99 s (48 atoms, 18 k-points) on 16 vCPUs (Intel Xeon), summing to 11 min.", "UppASD, classical Heisenberg Monte Carlo temperature scan with the model's ground state and spin waves (2 spins and 8 couplings per cell, supercells of some thousands of spins): 21 s on 16 vCPUs (Intel Xeon).", "Together these used 3.1 vCPU-hours."]}}